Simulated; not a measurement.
{"formula": "Ca4TiN4", "space_group": "P-1", "property": "Seebeck coefficient against doping and temperature", "of": {"carriers": "electrons"}, "method": {"name": "Boltzmann equation at a constant relaxation time, on r²SCAN's bands with spin–orbit coupling", "program": "The DFT code and BoltzTraP2 26.3.1", "known_error": "In our only tests with gaps over 1 eV in r²SCAN, on three oxides and TiCoSb, whose gaps reach 2.2 eV, it fell short of all 14 measured coefficients, typically by a third. Our checks add no k-points between the lines that a note describes, so a value can occasionally be off by several times what they show, above all where many bands cross near an edge, as in a supercell."}, "notes": ["Each mass is that of one parabolic band with as many electrons and the same conductivity or Seebeck coefficient.", "The values without an axis are for grains of all orientations side by side. In so low a symmetry the axes are the conductivity's principal ones, which are found anew at each doping and temperature.", "While one sign of carrier conducts, the coefficient depends on how the relaxation time changes with energy, and not on its length. The second set of values has scattering in proportion to the density of states, which in doped crystals missed measurements by more, nearly always falling short, and sometimes had the wrong sign.", "Doping only moves the Fermi level in the static crystal's bands, which is crude at 10²¹ per cm³. Phonon drag and polarons are left out, and whether the crystal can be so doped or so heated isn't calculated.", "The remaining notes are on the crystal's structure and ground state.", "The gap in r²SCAN is typically 20 to 30% too narrow, by our tests."], "structure": {"cell": {"a": 5.972, "b": 6.009, "c": 8.957, "alpha": 71.69, "beta": 79.55, "gamma": 67.97}, "sites": [["Ca", "2i", 0.2287, 0.4204, 0.3231], ["Ca", "2i", 0.2358, 0.9543, 0.1063], ["Ca", "2i", 0.2611, 0.7703, 0.5189], ["Ca", "2i", 0.2706, 0.5191, 0.9274], ["Ti", "2i", 0.284, 0.1523, 0.7435], ["N", "2i", 0.0294, 0.2916, 0.8898], ["N", "2i", 0.1186, 0.1674, 0.5718], ["N", "2i", 0.482, 0.3649, 0.696], ["N", "2i", 0.487, 0.824, 0.8639]], "relaxed_in": "r²SCAN", "starting_structure": "a measured one from the Crystallography Open Database"}, "values": {"net_doping_per_cm3": [1e+18, 1e+19, 1e+20, 1e+21], "seebeck_coefficient_microvolt_per_K": {"300 K": [-423, -231, -80, -36], "600 K": [-518, -322, -146, -67], "900 K": [-586, -389, -206, -95]}, "seebeck_coefficient_with_scattering_by_density_of_states_microvolt_per_K": {"300 K": [-373, -184, -43, 45], "600 K": [-458, -263, -86, 42], "900 K": [-512, -314, -127, 21]}, "seebeck_coefficient_by_axis_microvolt_per_K": {"best conducting": {"300 K": [-424, -233, -82, -51], "600 K": [-523, -328, -155, -91], "900 K": [-601, -405, -226, -120]}, "second": {"300 K": [-424, -232, -81, -12], "600 K": [-518, -322, -144, -30], "900 K": [-577, -380, -192, -52]}, "third": {"300 K": [-419, -227, -73, -15], "600 K": [-506, -310, -130, -37], "900 K": [-564, -366, -180, -64]}}, "conductivity_over_relaxation_time_1e18_per_ohm_m_s": {"300 K": [0.048, 0.47, 4.3, 21], "600 K": [0.043, 0.42, 3.8, 20], "900 K": [0.035, 0.35, 3.2, 18]}, "conductivity_over_relaxation_time_by_axis_1e18_per_ohm_m_s": {"best conducting": {"300 K": [0.062, 0.62, 5.7, 37], "600 K": [0.057, 0.57, 5.3, 35], "900 K": [0.049, 0.49, 4.6, 33]}, "second": {"300 K": [0.048, 0.47, 4.3, 18], "600 K": [0.043, 0.43, 3.9, 16], "900 K": [0.035, 0.35, 3.1, 14]}, "third": {"300 K": [0.033, 0.32, 2.7, 7.8], "600 K": [0.028, 0.27, 2.3, 7.8], "900 K": [0.021, 0.21, 1.8, 7.3]}}, "undoped_seebeck_coefficient_microvolt_per_K": {"900 K": -828}, "undoped_seebeck_coefficient_with_scattering_by_density_of_states_microvolt_per_K": {"900 K": -1061}, "undoped_seebeck_coefficient_by_axis_microvolt_per_K": {"best conducting": {"900 K": -813}, "second": {"900 K": -890}, "third": {"900 K": -764}}, "undoped_conductivity_over_relaxation_time_1e18_per_ohm_m_s": {"900 K": 4.9e-05}, "undoped_conductivity_over_relaxation_time_by_axis_1e18_per_ohm_m_s": {"best conducting": {"900 K": 7e-05}, "second": {"900 K": 4.8e-05}, "third": {"900 K": 3e-05}}, "undoped_carriers_of_each_sign_per_cm3": {"900 K": 1200000000000000.0}, "fermi_level_above_the_conduction_band_bottom_eV": {"300 K": [-0.06, 0.0, 0.12, 0.39], "600 K": [-0.18, -0.06, 0.1, 0.36], "900 K": [-0.33, -0.15, 0.05, 0.32]}, "conductivity_mass_in_electron_masses": {"300 K": [0.59, 0.6, 0.66, 1.4], "600 K": [0.66, 0.67, 0.74, 1.4], "900 K": [0.8, 0.81, 0.89, 1.6]}, "seebeck_mass_in_electron_masses": {"300 K": [0.58, 0.58, 0.6, 1.2], "600 K": [0.6, 0.61, 0.63, 1.1], "900 K": [0.68, 0.69, 0.73, 1.1]}, "highest_power_factor_over_relaxation_time_1e10_W_per_m_K2_s": {"300 K": 3.1, "600 K": 9.0, "900 K": 16}, "doping_at_that_power_factor_per_cm3": {"300 K": 4e+19, "600 K": 1e+21, "900 K": 1e+21}, "seebeck_coefficient_at_that_power_factor_microvolt_per_K": {"300 K": -133, "600 K": -67, "900 K": -95}, "with_a_coefficient_of_at_least_100_microvolt_per_K": {"highest_power_factor_over_relaxation_time_1e10_W_per_m_K2_s": {"600 K": 8.2, "900 K": 16}, "doping_at_that_power_factor_per_cm3": {"600 K": 1e+20, "900 K": 8e+20}, "seebeck_coefficient_at_that_power_factor_microvolt_per_K": {"600 K": -139, "900 K": -100}}, "gap_of_these_bands_eV": 1.94}, "ground_state": {"method": "r²SCAN", "program": "dft", "energy_above_hull_meV_per_atom": 0, "magnetic_order": "none"}, "notes_on_the_results": {"notes": ["The bands have a gap of 1.94 eV, against a gap of 1.94 eV without spin–orbit coupling.", "Within 0.3 eV of their bottom, the conduction bands have minima at Γ (one valley).", "The sums count the calculated bands' states within 1.2 eV of the band edges, with BoltzTraP2's limit on the Fermi function's argument (fd._FD_XMAX) set to 60. For the second set, our script finds the mean squared velocity at each energy in bins of 0.005 meV, on up to eight randomly shifted k-meshes.", "BoltzTraP2 interpolated the bands from 1,988 k-points that symmetry leaves distinct, and misses further points near the edges by about 1 meV. The crystal's lattice planes lie up to 8.5 Å apart, so each k-point near a band edge was put on a line of 16 across the zone, at right angles to those planes. As a check, the sums were repeated with lines of half as many, and with a Fourier series that is smoother from one line to the next, each time with other random shifts. That changes the given tables of Seebeck coefficients and conductivities by 3% or less, with a coefficient's size taken as at least 86 μV/K and at most 500.", "The undoped values hang on the gap, and the coefficient above all on the assumption that electrons and holes have the same relaxation time. At 900 K they hold only for a perfect crystal, since a real one's defects can outnumber so few carriers. At 300 and 600 K so few carriers cross the gap that they aren't given.", "The highest power factor is sought among the dopings of 10¹⁷ to 10²¹ per cm³ that give the coefficient the carriers' own sign, and leave the Fermi level within 0.5 eV of the gap. At 600 and 900 K it is still rising at one of those limits. At 600 and 900 K its coefficient is under 100 μV/K in size, so the carriers' own conduction of heat would leave a poor thermoelectric."]}, "run_times": {"this_property": ["r²SCAN+SOC single point with band energies, 10 runs (18 atoms, 32 k-points): from 32 s (bands at 43 k-points) to 4.9 min (bands at 243 k-points) on 16 vCPUs, summing to 20 min.", "BoltzTraP2, band interpolation and Boltzmann transport, 3 runs (18 atoms, 14 bands): from 27 s (996 irreducible k-points) to 46 s (1,988 irreducible k-points) on 4 vCPUs, summing to 1.9 min.", "BoltzTraP2, band interpolation and search for valleys (18 atoms, 14 bands, 292 irreducible k-points): 4 s on 4 vCPUs (AMD EPYC).", "Together these used 5.4 vCPU-hours."]}}